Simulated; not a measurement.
{"formula": "NbSbO4", "space_group": "Pna2_1", "property": "point defect", "of": {"defect": "Ni on Nb's site"}, "method": {"name": "HSE06 supercell at one k-point, with the atoms held where r²SCAN left them after a search in PBEsol, and corrected for its size", "program": "VASP 6.6.1, with our DFT code for the band gap and the permittivities, and pydefect 0.10.1 for the correction", "known_error": "Twelve levels of V to Ni in five semiconductors, none an oxide or halide, lay 0.2 eV too near the valence band on average and up to 0.75."}, "notes": ["Charges from −1 to −4 were calculated, in a supercell of 96 atoms whose images lie 11.1 Å apart. There, at one mean-value k-point, away from Γ, VASP relaxed 21 defect structures with PBEsol, and then, with r²SCAN, the best at each charge that the defect held. A relaxation stops, often at its first step in the second functional, once it is predicted to gain under 4 meV more in the first or 8 meV in the second, and that gain is counted. One that runs out of steps may have up to 50 meV left. The size correction (after Kumagai and Oba) uses a static permittivity of 28 to 127 by axis.", "Only the nearest neighbours are listed, so longer bonds may be left out.", "In such a compound of Nb, HSE06's gap may be too wide as well as too narrow, and the levels' depths err with it.", "The remaining notes are on the crystal's structure and ground state.", "The gap in r²SCAN is typically 20 to 30% too narrow, by our tests."], "caution": "Some of these results are doubtful; see the notes after them.", "values": {"host_band_gap_eV": 3.73, "stable_charges": null, "transition_levels": [{"charges": "0/-3", "above_valence_band_eV": null, "below_conduction_band_eV": null}]}, "structure": {"cell": {"a": 5.567, "b": 4.93, "c": 11.915}, "sites": [["Nb", "4a", 0.1066, 0.014, 0], ["Sb", "4a", 0.0405, 0.4521, 0.253], ["O", "4a", 0.0768, 0.7025, 0.4361], ["O", "4a", 0.138, 0.2188, 0.5373], ["O", "4a", 0.1474, 0.8343, 0.8359], ["O", "4a", 0.1729, 0.1667, 0.1462]], "relaxed_in": "r²SCAN", "starting_structure": "a measured one from the Crystallography Open Database"}, "ground_state": {"method": "r²SCAN", "program": "our DFT code", "energy_above_hull_meV_per_atom": 0, "magnetic_order": "none"}, "notes_on_the_results": {"notes": ["VASP then ran HSE06 on four of the defect's structures and on the perfect cell, with the atoms held. Those are the states that were stable in r²SCAN or might become so, with any other spin that lay lowest in PBEsol but that neither of the two could hold, and the hybrid hasn't tested any other charge. The valence-band top is the perfect cell's highest level, moved by r²SCAN's step from its k-point to the true top, and the gap of 3.7 eV is HSE06's by our DFT code. These values leave out spin–orbit coupling, which narrows the ground state's gap by 0.02 eV.", "The study in r²SCAN has these doubts. A hole traps itself beside it by 0.50 eV, and in the perfect crystal by 0.43 eV, so the defect hardly binds it, and the energy and levels at a charge of 0 aren't counted. The hybrid ran only on its structures, so a level beside a charge of 0 isn't settled here either.", "A carrier is widely spread in the hybrid. In so small a cell its exchange with itself and the size correction then make its level too deep, so that isn't settled. In our tests such acceptors came out 0.15 to 0.35 eV deeper than measured.", "As the Fermi level rises through the gap, the defect's charge seems to go from 0 to −3. (0/−3) isn't settled, and came out 0.33 eV above the valence-band top and 3.39 eV below the conduction-band bottom. It takes more than one electron at once (negative U), and there the charge −1 lies 0.11 eV higher and −2 lies 0.06 eV higher. No positive state was found to be stable in the gap (but no starting structure put a second hole into the first one's distortion).", "Counting from the valence-band top, the study from r²SCAN's energies, in the same gap, has (0/−1) at 0.50 eV; (−1/−3) at 0.88 eV. That study's energy at a charge of 0 isn't plain r²SCAN's, whose self-interaction tends to spread a carrier. The trapped hole's energy is taken from its orbital, as calculated in the same structure without that carrier. Not all of that study's levels are settled.", "At a charge of −3, with two unpaired electrons and 88% of the atoms' spin on one Ni, it has 6 O at 1.98 to 2.11 Å, where Nb had 6 O at 1.84 to 2.16 Å. At a charge of 0, with one unpaired electron and 65% of the atoms' spin on one Sb and three O, it has 6 O at 1.88 to 1.92 Å, where Nb had 6 O at 1.84 to 2.16 Å.", "At a charge of −2, HSE06 leaves a force of 1.1 eV/Å, net of any in the perfect cell, on an atom of a localised state that misses being stable by 0.06 eV, so that state might gain up to some tenths of an eV by relaxing. At a charge of 0 a carrier has a wide orbital, which in so small a cell gains up to 0.10 eV too much by exchange with itself, so it may be bound that much less. With self-interaction taken out, the study in r²SCAN traps a hole 0.50 eV from the valence-band top, at a charge of 0. Methods can differ by half an eV or more on such a carrier, even on one structure.", "At a charge of −2 at least one starting structure didn't settle, or rearranged the whole cell, and is left out. Where Ni has a partly filled d or f shell, its levels are less sure, since its structures and spins come from semilocal functionals, and a hybrid too can misplace such a shell. No run was made at a positive charge, since the search stops where PBEsol shows no level of the defect's own for more holes, so such a state isn't ruled out. Not every starting structure settled in the search for a distortion that traps a hole at a charge of −1, so a lower state at a charge of 0 may have been missed."]}, "run_times": {"this_property": ["Our DFT code, r²SCAN single point (24 atoms, 24 k-points): 15 s on 4 vCPUs (AMD EPYC).", "Our DFT code, HSE06 single point (24 atoms, 24 k-points): 84 s on 16 vCPUs (AMD EPYC).", "Our DFT code, HSE06 single point with band energies (24 atoms, 24 k-points, bands at 1 k-point): 95 s on 16 vCPUs (AMD EPYC).", "Our DFT code, r²SCAN single point with band energies (24 atoms, 64 k-points, bands at 4 k-points): 27 s on 4 vCPUs (AMD EPYC).", "Our DFT code, r²SCAN DFPT Γ-point phonons, permittivity and Born charges with their ground state (24 atoms, 24 k-points, further k-points of its own for the field's response): 3.2 min on 16 vCPUs (Intel Xeon).", "Our DFT code, r²SCAN DFPT Γ-point phonons with their ground state (24 atoms, 120 k-points): 7.3 min on 16 vCPUs (Intel Xeon).", "pydefect, finite-size charge corrections, 37 runs: 2 to 5 s each on 4 vCPUs (AMD EPYC), summing to 1.8 min.", "Its runs, timed or not, include those on the perfect crystal, and the semilocal search for the defect's structures."]}}